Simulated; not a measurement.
{"material": "amorphous Ge₄₀Se₆₀", "family": "selector and phase-change alloys", "design": {"base": "Ge", "second": "Se", "second_percent": 60, "third": null, "third_percent": 0, "fourth": null, "fourth_percent": 0}, "nominal_atomic_percent": {"Ge": 40.0, "Se": 60.0}, "method": "One cell of this glass, which learned potentials quenched from the melt and DFT then relaxed. One cell's values scatter about the glass's. The melts were cooled under a load, which was chosen to bring six trial glasses near their measured densities. So fast a quench leaves more disorder than a real glass has, and the composition may really crystallise or unmix. VASP then calculated the cells in r²SCAN+rVV10 at one k-point, without spin. A cell counts as relaxed if no force is over 0.15 eV/Å. A learned potential proposes how the ions follow a strain or a field, and directions in which it slides are pinned. That can leave one cell's modulus a fifth too high. The moduli are Voigt's averages, an upper bound. Neighbours are counted within 0.4 Å of the sum of their covalent radii but not across four-membered rings, and their means are over the atoms. The mean bond length averages each kind of bond's median. The formation energy is from the elements' crystals and molecules, whose runs had their own cutoff and k-meshes, with no correction. The electrons' responses are plain r²SCAN's. The spectrum is of independent electrons on a finer mesh, with the empty bands raised by HSE06's shift. Tauc's line is fitted where α is 100,000 to 400,000 per cm. The index is at 1550 nm, from that spectrum alone. The index leaves out the defects' absorption, below the Tauc gap or under 0.25 eV in r²SCAN. A nearly gapless cell's index can be a fifth from the others'.", "check_against_measurements": {"summary": "Against measurements on chalcogenide films and glasses, this method's mean error, and its root-mean-square error in a change, were: density 3% low and 4% (32 cases, and 1 with no value); Young's modulus 14% low and 20% (32 cases); index 7% high and 11% (18 cases); dielectric constant κ 4% high and 24% (8 cases, and 2 with no value); Tauc gap 22% low and 29% (27 cases). Over amorphous materials of all sorts, they were 1% high and 2% for 50 bond lengths, and 1% high and 13% for 53 coordination numbers. Between like materials the Tauc gap did no better than predicting no change. There were too few cases to judge dielectric constant κ. No formation energy or thermal conductivity was compared.", "properties": {"density": {"bar": "met", "least_change_taken_as_resolved": "10%"}, "Young's modulus": {"bar": "missed, with an error in a change of 20%, against a bar of 13% and 44% for predicting no change", "least_change_taken_as_resolved": "22%"}, "refractive index": {"bar": "missed, with an error in a change of 11%, against a bar of 3.5% and 22% for predicting no change", "least_change_taken_as_resolved": "13%"}, "mean bond length": {"bar": "missed, with an error in a change of 2.7% among films, against a bar of 2% and 22% for predicting no change", "least_change_taken_as_resolved": "4%"}, "mean coordination number": {"bar": "missed, with an error in a change of 13% (15% among films), against a bar of 10% and 69% for predicting no change", "least_change_taken_as_resolved": "17%"}}, "failed": {"Tauc gap, between like materials": "an error in a change of 29%, against a bar of 9% and 24% for predicting no change"}}, "atoms_in_the_cell": {"Ge": 40, "Se": 60}, "density_g_per_cm3": 4.536, "youngs_modulus_gpa": 24.637, "mean_coordination": 2.8, "mean_bond_length_angstrom": 2.41, "formation_energy_ev_per_atom": -0.175, "static_dielectric_constant": 13.719, "refractive_index": 2.882, "tauc_gap_ev": 1.209, "bulk_modulus_gpa": 18.504, "shear_modulus_gpa": 9.638, "electronic_dielectric_constant": 7.946, "hse06_gap_between_levels_at_gamma_ev": 1.46, "failures": [], "structure_from_the_learned_potential": {"cubic_cell_side_angstrom": 14.097, "positions_angstrom": {"Ge": [[4.11, 8.984, 9.073], [7.69, 12.206, 1.905], [8.915, 2.512, 11.493], [13.217, 13.72, 7.229], [4.978, 7.159, 5.87], [13.496, 3.411, 0.685], [9.67, 2.663, 6.366], [10.991, 10.026, 10.032], [1.694, 5.597, 11.936], [1.114, 7.362, 8.655], [1.061, 10.409, 0.739], [5.497, 12.176, 8.061], [8.811, 6.435, 0.647], [8.717, 4.756, 4.0], [6.129, 2.889, 9.307], [7.558, 8.713, 3.301], [12.507, 10.607, 5.281], [12.256, 12.38, 9.863], [0.796, 2.217, 11.102], [13.617, 13.271, 13.195], [0.66, 6.746, 1.13], [4.873, 1.265, 13.395], [9.326, 7.839, 12.076], [3.373, 0.328, 6.648], [2.761, 6.154, 4.087], [11.193, 12.854, 2.719], [6.991, 13.52, 10.966], [4.81, 10.026, 1.429], [9.326, 6.534, 5.744], [12.386, 2.142, 11.575], [1.608, 3.097, 5.434], [9.5, 1.755, 3.107], [4.458, 13.398, 2.547], [13.342, 13.614, 1.571], [1.734, 1.328, 8.603], [12.354, 8.196, 7.356], [10.58, 5.612, 9.053], [5.16, 4.192, 12.277], [2.35, 2.42, 3.08], [7.571, 10.096, 9.971]], "Se": [[14.078, 8.93, 5.908], [7.218, 4.491, 10.998], [13.039, 5.334, 1.978], [7.081, 0.464, 13.106], [3.419, 2.824, 7.043], [0.978, 5.128, 9.773], [11.058, 13.589, 8.112], [7.207, 8.087, 5.664], [9.612, 7.886, 2.39], [3.334, 13.934, 0.482], [13.765, 12.664, 5.217], [10.909, 3.028, 9.875], [13.948, 2.009, 7.044], [4.004, 6.249, 12.132], [9.726, 12.78, 0.839], [5.65, 7.905, 2.15], [0.949, 5.391, 5.439], [7.316, 7.657, 13.342], [5.752, 13.961, 6.568], [10.764, 9.921, 6.793], [12.782, 8.251, 9.675], [1.094, 12.252, 2.254], [0.218, 8.752, 2.25], [4.805, 13.02, 10.21], [7.687, 2.644, 4.764], [11.491, 2.667, 13.773], [2.879, 0.265, 4.149], [2.15, 8.825, 10.331], [3.133, 9.735, 13.866], [1.42, 0.065, 12.106], [0.282, 7.199, 12.932], [13.967, 1.747, 2.435], [10.899, 3.613, 4.284], [4.109, 11.187, 3.356], [10.388, 5.922, 13.019], [5.151, 3.344, 0.391], [4.29, 2.242, 11.11], [8.669, 4.813, 7.496], [8.768, 8.003, 9.727], [7.967, 1.125, 9.526], [13.784, 10.905, 12.944], [10.275, 13.974, 4.566], [3.178, 8.36, 4.902], [7.856, 10.97, 3.918], [6.665, 0.141, 2.65], [8.008, 4.484, 1.695], [4.662, 6.805, 8.197], [8.541, 11.73, 11.442], [2.776, 5.846, 1.713], [1.378, 3.497, 13.253], [12.054, 5.871, 7.026], [11.665, 13.856, 11.838], [3.817, 10.657, 7.377], [11.652, 10.558, 3.077], [6.445, 11.18, 0.186], [10.774, 9.638, 12.497], [4.836, 5.115, 4.665], [5.504, 9.5, 10.915], [0.428, 12.925, 9.029], [7.624, 11.171, 7.877]]}}, "structure_relaxed_by_dft": {"cubic_cell_side_angstrom": 14.092, "positions_angstrom": {"Ge": [[4.2, 9.022, 8.959], [7.622, 12.173, 1.918], [8.74, 2.594, 11.507], [13.235, 13.861, 7.424], [4.905, 7.146, 5.69], [13.555, 3.141, 0.75], [9.782, 2.619, 6.367], [11.142, 10.087, 10.178], [1.925, 5.58, 11.683], [1.201, 7.428, 8.517], [0.978, 10.332, 0.854], [5.577, 12.267, 8.108], [8.772, 6.35, 0.597], [8.866, 4.768, 4.0], [6.376, 2.92, 8.788], [7.533, 8.612, 3.225], [12.498, 10.695, 5.377], [12.354, 12.442, 10.085], [0.577, 2.218, 11.253], [13.56, 13.325, 13.4], [0.542, 6.519, 1.011], [4.612, 1.197, 13.002], [9.38, 7.805, 12.051], [3.344, 0.492, 6.923], [2.659, 6.0, 3.945], [11.1, 12.739, 2.749], [7.053, 13.534, 11.035], [4.747, 10.036, 1.474], [9.477, 6.536, 5.823], [12.223, 2.321, 11.928], [1.453, 2.957, 5.41], [9.49, 1.681, 3.157], [4.434, 13.425, 2.762], [13.279, 13.502, 1.777], [1.696, 1.725, 8.859], [12.416, 8.282, 7.409], [10.672, 5.588, 9.148], [5.206, 4.234, 11.782], [2.102, 2.039, 3.013], [7.694, 10.129, 9.902]], "Se": [[0.011, 9.025, 5.922], [7.313, 4.574, 10.609], [12.855, 5.243, 1.857], [7.04, 0.486, 13.12], [3.302, 3.001, 6.974], [1.005, 5.18, 9.562], [11.095, 13.52, 8.293], [7.163, 7.973, 5.574], [9.614, 7.811, 2.337], [3.288, 0.193, 0.926], [13.723, 12.769, 5.391], [10.909, 3.024, 9.989], [13.786, 2.16, 7.239], [4.17, 6.375, 11.663], [9.656, 12.774, 0.862], [5.614, 7.873, 2.049], [0.853, 5.311, 5.32], [7.336, 7.644, 13.275], [5.751, 0.09, 6.749], [10.768, 9.943, 6.869], [12.935, 8.285, 9.702], [0.956, 12.058, 2.482], [0.08, 8.55, 2.146], [4.874, 12.951, 10.289], [7.759, 2.703, 4.835], [11.192, 2.633, 14.046], [2.845, 0.124, 4.444], [2.22, 8.922, 10.189], [3.064, 9.739, 13.927], [1.373, 0.225, 12.433], [0.424, 7.073, 12.792], [13.666, 1.5, 2.88], [10.997, 3.5, 4.301], [4.07, 11.149, 3.431], [10.362, 5.82, 12.964], [5.276, 3.415, 13.967], [4.402, 2.554, 10.291], [8.838, 4.812, 7.523], [8.918, 8.028, 9.657], [8.075, 1.028, 9.526], [13.768, 10.97, 13.035], [10.155, 13.835, 4.603], [3.065, 8.257, 4.684], [7.778, 10.862, 3.879], [6.684, 0.073, 2.834], [7.956, 4.46, 1.756], [4.59, 6.82, 8.034], [8.594, 11.695, 11.467], [2.676, 5.61, 1.6], [1.933, 3.513, 12.79], [12.013, 5.971, 6.994], [11.639, 13.929, 12.007], [3.969, 10.717, 7.279], [11.54, 10.467, 3.228], [6.297, 11.269, 0.19], [10.891, 9.533, 12.587], [4.788, 5.074, 4.549], [5.626, 9.477, 10.801], [0.491, 13.106, 9.223], [7.713, 11.265, 7.835]]}}, "run_times": ["melt and quench on a learned NEP in LAMMPS, and an anneal on PET-MAD-S 1.6, 6 runs (100 atoms): 774 to 871 s each on 4 vCPUs (AMD EPYC, Intel Xeon).", "r²SCAN+rVV10 relaxation in VASP, 6 runs (100 atoms): 410 to 1,213 s each on 16 vCPUs (AMD EPYC, Intel Xeon).", "r²SCAN response to a field in VASP, 4 runs (100 atoms): 909 to 3,490 s each on 16 vCPUs (AMD EPYC, Intel Xeon).", "r²SCAN+rVV10 force constants in VASP, 4 runs (100 atoms): 427 to 742 s each on 16 vCPUs (AMD EPYC, Intel Xeon).", "r²SCAN+rVV10 elastic constants in VASP, 6 runs (100 atoms): 644 to 2,364 s each on 16 vCPUs (AMD EPYC, Intel Xeon).", "HSE06 levels in VASP, 4 runs (100 atoms): 181 to 262 s each on 16 vCPUs (AMD EPYC, Intel Xeon).", "r²SCAN optical spectrum in VASP, 4 runs (100 atoms): 479 to 641 s each on 16 vCPUs (AMD EPYC, Intel Xeon)."]}